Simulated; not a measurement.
{"formula": "HfCr6Ge6", "space_group": "Amm2", "property": "orbital make-up of the electronic states", "method": {"name": "r²SCAN, with Löwdin's projections of the states", "program": "our DFT code", "known_error": "In our tests on 61 crystals, our DFT code and VASP agreed within 0.05 eV on a centre and 1 point on a share nine times in ten, but another choice of orbitals often changes a share by 10 to 60% of itself, and typically moves a centre by 0.1 eV, or by 0.3 for an early metal's d and 0.7 for a metal's p."}, "notes": ["Our DFT code projects the states on free atoms' orbitals, made orthogonal by Löwdin's method, and our own script averages over energy, so counts and shares are approximate.", "A shell's centre is the mean energy of the middle 80% of its filled states, over all its element's atoms, and its marks are the means around their 10% and 90% points. Its count includes its share of the bonds, so a formally empty shell has one too.", "Energies are from the Fermi level, and states are counted down to −17 eV. A shell may have gaps between its marks, so its centre is a mean and needn't be a level. Weight in a distant band can pull a mark far out, and the centre too.", "Densities of states are of both spins, and are converged to about 5%, except beside narrow peaks and in dips. Those at the Fermi level are averaged over about 0.1 eV, so beside a steep edge they take in its tail.", "The rest of the states lies in shells that aren't named, such as most elements' outer s, or in no orbital, as between the atoms. Most metals' empty p shells aren't projected on, so their neighbours' counts and shares take in part of that weight.", "These states are calculated without spin–orbit coupling, which would split Hf 5d.", "The remaining notes are on the crystal's structure and ground state.", "r²SCAN puts the magnetic metals Cr, Fe and Co too low in energy beside many of their compounds, so one that has been made can seem unstable, most of all where that element is among its competing phases.", "A non-collinear magnetic order, of which none was calculated, may be lower.", "r²SCAN can give a metal moments that are too large, or that the real one lacks, and can choose the wrong order."], "values": {"filled_shells": {"Hf 5d": {"electrons_per_atom": 3.1, "centre_eV": -2.87, "lower_mark_eV": -7.8, "upper_mark_eV": -0.6}, "Cr 3d": {"electrons_per_atom": 5.1, "centre_eV": -2.42, "lower_mark_eV": -5.0, "upper_mark_eV": -0.7}, "Ge 4s": {"electrons_per_atom": 1.4, "centre_eV": -9.2, "lower_mark_eV": -11.5, "upper_mark_eV": -4.3}, "Ge 4p": {"electrons_per_atom": 2.9, "centre_eV": -3.77, "lower_mark_eV": -7.5, "upper_mark_eV": -1.4}}, "states_at_the_fermi_level_per_eV_per_atom": 0.49, "mean_states_per_eV_per_atom_in_ranges_from_the_fermi_level": {"−1.5 to 0 eV": 0.56, "−0.3 to 0 eV": 0.38, "0 to 0.3 eV": 0.57, "0 to 1.5 eV": 0.75}, "shares_at_the_fermi_level_percent": {"Cr 3d": 66, "Ge 4p": 13, "Hf 5d": 13, "Ge 4s": 3, "the rest": 5}, "states_at_the_fermi_level_per_eV_per_atom_of_its_element": {"Hf 5d": 0.81, "Cr 3d": 0.69, "Ge 4s": 0.036, "Ge 4p": 0.14}}, "structure": {"cell": {"a": 8.253, "b": 9.136, "c": 5.152}, "sites": [["Hf", "2a", 0, 0, 0], ["Cr", "4c", 0.2487, 0, 0.486], ["Cr", "8f", 0.2501, 0.2435, 0.2668], ["Ge", "4c", 0.3408, 0, 0.984], ["Ge", "4d", 0, 0.1637, 0.5146], ["Ge", "4e", 0.5, 0.1618, 0.5175]], "relaxed_in": "r²SCAN", "starting_structure": "a calculated one, made by putting other elements into a structure from the Materials Project or the Crystallography Open Database and relaxing it with the learned potential PET-OMat"}, "ground_state": {"method": "r²SCAN", "program": "our DFT code", "energy_above_hull_meV_per_atom": 14, "magnetic_order": "antiferromagnetic"}, "notes_on_the_results": {"notes": ["Within 1.5 eV of the Fermi level the density of states, per eV and atom and averaged over about 0.1 eV, is highest (1.01) at the upper end of that range. Within 1.5 eV of the Fermi level it is lowest (0.36) at −0.20 eV.", "The remaining notes are on the crystal's structure and ground state.", "The crystal's relaxation began in space group P6/mmm with 13 atoms in the primitive cell, and didn't keep that symmetry."]}, "run_times": {"this_property": ["Our DFT code, r²SCAN single point with density of states (26 atoms, 140 k-points, 832-point k-mesh for the density of states, spin-polarised): 7.2 min on 16 vCPUs (AMD EPYC)."]}}